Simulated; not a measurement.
{"material": "amorphous SiO₂/largely crystalline HfO₂ with an oxide layer of 75% Ge and 25% Al", "family": "dipole layers between amorphous silica and largely crystalline hafnia", "design": {"dopant": "Ge", "codopant": "Al", "share": 25}, "added_cations_1e14_per_cm2": {"Al": 1.81, "Ge": 5.44}, "method": "Learned potentials made this structure. NEP89 quenched the two films, and PET-MAD relaxed them, and then, with every mass set to 25 u, melted the middle of the stack at 5000 K, held it at 3200 K for 4.5 ps, cooled it to 1400 K in 9 ps and then to 100 K, and relaxed it. r²SCAN at 500 eV (PAW, Γ point, dipole correction) then relaxed it for up to 12 steps, towards 0.12 eV/Å. Atoms tagged 0 stayed where the potentials put them, and those tagged 2 moved as one body. The undoped stacks' and crystalline oxides' values were calculated beforehand in the DFT code, with the same PAW files. A threshold shift is the vacuum step of a blank, which is the same stack with a layer of HfO₂, less this stack's.", "check_against_measurements": "This method missed its check: for six elements, differences between mean shifts were 0.32 V off, where 0.25 was allowed and predicting no change gives 0.44. That supports a large change's direction, and not its size. The other quantities are unchecked. Measured with Al alone, in other stacks: +40 mV for each 10¹⁴/cm² (Suarez-Segovia et al., IEEE Electron Device Letters), and +0.12 V for 0.56 nm of its oxide (Zheng et al., IEEE Transactions on Electron Devices, 2022). No measured shift was compared for Ge.", "limits": "There is no silicon channel, gate metal or fixed charge, and the layer was put at the interface by hand. The potentials have no explicit long-range electrostatics. PET-MAD's energies favour large dipoles more than r²SCAN's do, so it probably exaggerates differences between layers. The slab's free faces can set its gap. The melt's height is fixed by an assumed volume for each oxide, which the added thickness mostly repeats.", "note": "This is one small glass. Its step scatters from glass to glass by 0.6 to 1.2 V, depending on the layer, so only the mean of many is a prediction. A state's shares are as the DFT code divides it among the atoms, and another division would give other shares.", "zero_of_the_shifts": "The blank only adds HfO₂ to HfO₂, which should shift nothing, yet its vacuum step lies 0.26 ± 0.05 V from that of the stack with no layer, for an unknown cause. So the zero of these shifts is unsure by about that much, and those from the blank were mostly more negative than the measured ones.", "threshold_shift_of_all_cells_V": {"mean": 0.017, "standard_error": 0.077, "cells": 126, "mean_from_the_stack_with_no_layer": 0.277}, "r2SCAN": {"vacuum_step_hafnia_less_silica_eV": -1.663, "slab_gap_eV": 4.154, "highest_filled_state_shares": {"Si": 0.0, "O": 0.95, "Hf": 0.05, "Ge": 0.0, "Al": 0.0}, "lowest_empty_state_shares": {"Si": 0.01, "O": 0.59, "Hf": 0.1, "Ge": 0.27, "Al": 0.02}, "threshold_shift_V": 0.12, "largest_force_left_eV_per_angstrom": 0.177, "dopants": {"Al": {"effective_coordination_number": 4.46, "oxygen_bond_angstrom": 1.829, "share_of_its_oxygens_on_Si": 0.0, "share_of_its_oxygens_on_Hf": 0.78}, "Ge": {"effective_coordination_number": 4.09, "oxygen_bond_angstrom": 1.771, "share_of_its_oxygens_on_Si": 0.13, "share_of_its_oxygens_on_Hf": 0.7}}, "Si_O_Si_bridges": 46, "oxygens_on_one_Si": 4, "O_O_bonds": 0}, "structure_from_the_learned_potentials": {"cell_angstrom": [10.5, 10.5, 29.0], "elements": "Si O Si Si Si O O O O Si O O Si O O O O O Si O O Si O O Si Si O Si O Si O O O O Si O O Si O Si O O O Si Si O Si Si Si O Si O O O Si O O O O O O O O Si O O O O O Si O O Hf O Hf O O O O O O Hf O O O Hf Hf O Hf O O Hf Hf Hf O O Hf O Hf O O Hf Hf Hf O Hf O O O Hf O O Hf Hf Hf O O O O O O Hf O O Hf O O O O O O O O O O Hf O O Hf Hf O O O O O O O Ge O Al Ge O O Ge Ge O O O O O Ge O Ge O O O Al", "tags": "00001001110001000001110011011001110110111000011011000011100110111100100022121212221221212222211121112112212222112212212112211122222111111211111111111111111111111111111", "positions_angstrom": [[8.664, 9.329, 6.258], [10.185, 8.838, 6.197], [7.684, 6.596, 6.111], [7.259, 2.282, 8.537], [8.857, 8.404, 11.163], [2.057, 10.131, 6.179], [5.978, 1.662, 7.743], [2.413, 5.851, 11.462], [4.445, 7.483, 11.948], [2.765, 2.354, 9.103], [9.453, 3.037, 5.264], [3.985, 9.291, 7.654], [4.941, 5.082, 6.284], [10.29, 0.051, 9.365], [10.035, 4.465, 7.513], [1.264, 8.725, 8.243], [8.048, 9.364, 7.778], [1.68, 3.224, 8.31], [7.469, 8.053, 8.577], [3.718, 9.976, 12.547], [3.528, 7.348, 9.51], [2.109, 9.922, 12.378], [6.226, 5.941, 5.768], [8.746, 0.332, 5.648], [5.194, 4.36, 9.228], [3.796, 6.467, 10.863], [8.416, 2.32, 7.422], [9.22, 0.742, 10.393], [4.124, 3.161, 9.354], [5.539, 1.998, 6.197], [4.389, 0.881, 5.927], [10.332, 5.631, 12.447], [10.259, 8.096, 10.388], [7.897, 1.392, 9.734], [3.386, 0.126, 6.968], [2.154, 1.864, 10.492], [0.505, 4.898, 9.979], [2.026, 5.938, 6.132], [8.754, 10.02, 11.371], [4.848, 9.063, 11.83], [6.692, 3.692, 9.163], [6.88, 1.986, 5.274], [7.811, 8.13, 5.51], [4.512, 8.522, 8.955], [0.859, 4.606, 8.427], [10.041, 1.882, 11.203], [1.089, 2.056, 11.68], [1.22, 8.806, 6.621], [1.01, 5.025, 11.526], [4.904, 5.323, 10.502], [9.922, 4.499, 5.884], [8.8, 5.603, 5.489], [1.813, 5.718, 7.732], [5.887, 7.891, 8.437], [9.119, 6.251, 13.321], [1.28, 3.567, 12.212], [6.263, 9.248, 12.6], [4.932, 5.23, 7.888], [3.539, 5.602, 5.666], [1.812, 9.544, 10.811], [2.79, 10.026, 15.551], [0.9, 5.006, 5.368], [4.884, 9.463, 10.245], [0.701, 9.221, 9.669], [7.705, 7.992, 10.134], [8.568, 7.495, 12.444], [4.967, 3.49, 5.973], [1.839, 7.519, 5.878], [9.644, 6.932, 14.677], [8.409, 1.913, 5.85], [7.998, 6.759, 7.725], [3.024, 1.074, 8.212], [6.29, 5.294, 22.21], [7.401, 3.544, 21.92], [4.91, 0.081, 19.583], [10.123, 0.042, 21.722], [3.498, 5.222, 19.84], [7.732, 1.795, 23.734], [10.044, 4.547, 15.854], [4.923, 1.792, 23.686], [10.122, 3.537, 21.718], [3.625, 0.041, 23.309], [6.05, 8.768, 20.122], [2.153, 0.041, 21.917], [7.403, 0.046, 21.92], [4.512, 6.942, 19.696], [1.038, 1.791, 22.199], [7.44, 5.426, 16.552], [1.04, 8.791, 22.201], [2.481, 8.792, 23.731], [2.48, 1.794, 23.725], [8.877, 3.542, 23.307], [1.04, 5.29, 22.2], [10.29, 3.482, 19.593], [3.817, 9.85, 17.996], [9.054, 0.721, 17.587], [6.29, 8.796, 22.208], [8.683, 10.324, 13.95], [9.986, 7.135, 19.639], [6.533, 0.028, 18.287], [4.874, 0.044, 21.726], [7.14, 8.48, 18.414], [2.14, 5.919, 17.277], [8.877, 0.044, 23.309], [7.734, 5.293, 23.736], [4.627, 3.612, 19.476], [10.175, 1.792, 23.678], [4.924, 5.293, 23.684], [2.152, 7.041, 21.918], [6.287, 1.795, 22.209], [0.849, 1.796, 20.037], [0.274, 6.756, 17.777], [3.626, 7.041, 23.31], [3.623, 3.541, 23.309], [10.119, 0.17, 19.456], [10.12, 7.04, 21.718], [4.924, 8.791, 23.681], [0.861, 8.718, 20.01], [2.48, 5.291, 23.73], [8.581, 3.861, 18.61], [8.899, 8.953, 19.436], [8.88, 7.042, 23.309], [7.734, 8.798, 23.735], [0.157, 9.264, 15.847], [7.481, 1.935, 18.509], [8.284, 6.545, 18.682], [4.872, 7.042, 21.725], [10.175, 5.29, 23.675], [4.872, 3.542, 21.726], [2.152, 3.543, 21.913], [10.176, 8.787, 23.677], [7.218, 2.803, 15.63], [8.188, 8.302, 16.628], [3.556, 8.928, 20.249], [3.777, 1.822, 18.773], [2.822, 0.858, 16.984], [8.843, 1.707, 19.914], [7.402, 7.045, 21.925], [9.245, 6.404, 16.489], [8.886, 10.032, 15.91], [6.159, 3.528, 18.126], [6.644, 0.063, 15.449], [1.195, 1.844, 16.226], [6.116, 5.262, 20.004], [1.461, 0.881, 12.735], [1.104, 4.06, 17.963], [1.502, 8.786, 13.372], [2.389, 9.044, 18.943], [6.043, 1.839, 20.083], [7.152, 5.074, 18.45], [4.058, 3.918, 15.892], [2.11, 7.168, 15.75], [0.388, 5.342, 20.125], [1.663, 8.755, 15.126], [0.854, 3.514, 16.269], [1.365, 10.339, 18.211], [2.8, 7.373, 18.442], [2.337, 4.341, 15.523], [5.744, 7.088, 18.132], [7.917, 5.174, 13.75], [6.983, 10.482, 13.598], [4.329, 2.137, 15.869], [7.039, 4.462, 15.114], [5.27, 4.574, 14.809], [3.917, 4.69, 17.453], [6.117, 1.485, 13.382], [5.947, 1.684, 15.122]]}, "structure_after_r2SCAN": {"cell_angstrom": [10.5, 10.5, 29.0], "elements": "Si O Si Si Si O O O O Si O O Si O O O O O Si O O Si O O Si Si O Si O Si O O O O Si O O Si O Si O O O Si Si O Si Si Si O Si O O O Si O O O O O O O O Si O O O O O Si O O Hf O Hf O O O O O O Hf O O O Hf Hf O Hf O O Hf Hf Hf O O Hf O Hf O O Hf Hf Hf O Hf O O O Hf O O Hf Hf Hf O O O O O O Hf O O Hf O O O O O O O O O O Hf O O Hf Hf O O O O O O O Ge O Al Ge O O Ge Ge O O O O O Ge O Ge O O O Al", "tags": "00001001110001000001110011011001110110111000011011000011100110111100100022121212221221212222211121112112212222112212212112211122222111111211111111111111111111111111111", "positions_angstrom": [[8.664, 9.329, 6.258], [10.185, 8.838, 6.197], [7.684, 6.596, 6.111], [7.259, 2.282, 8.537], [8.886, 8.456, 11.123], [2.057, 10.131, 6.179], [5.978, 1.662, 7.743], [2.55, 5.868, 11.519], [4.581, 7.598, 11.945], [2.781, 2.368, 9.096], [9.453, 3.037, 5.264], [3.985, 9.291, 7.654], [4.941, 5.082, 6.284], [10.326, 0.102, 9.34], [10.035, 4.465, 7.513], [1.264, 8.725, 8.243], [8.048, 9.364, 7.778], [1.68, 3.224, 8.31], [7.469, 8.053, 8.577], [3.797, 10.134, 12.442], [3.538, 7.377, 9.56], [2.19, 10.006, 12.325], [6.226, 5.941, 5.768], [8.746, 0.332, 5.648], [5.213, 4.382, 9.236], [3.905, 6.526, 10.91], [8.416, 2.32, 7.422], [9.257, 0.79, 10.368], [4.122, 3.2, 9.372], [5.539, 1.998, 6.197], [4.389, 0.881, 5.927], [10.522, 5.801, 12.454], [10.279, 8.134, 10.354], [7.907, 1.408, 9.735], [3.386, 0.126, 6.968], [2.172, 1.891, 10.491], [0.588, 4.946, 9.991], [2.026, 5.938, 6.132], [8.802, 10.064, 11.334], [4.947, 9.197, 11.798], [6.698, 3.693, 9.154], [6.88, 1.986, 5.274], [7.811, 8.13, 5.51], [4.512, 8.522, 8.955], [0.859, 4.606, 8.427], [10.063, 1.94, 11.175], [1.105, 2.109, 11.668], [1.22, 8.806, 6.621], [1.125, 5.086, 11.529], [4.99, 5.378, 10.502], [9.922, 4.499, 5.884], [8.8, 5.603, 5.489], [1.813, 5.718, 7.732], [5.887, 7.891, 8.437], [9.332, 6.451, 13.32], [1.303, 3.615, 12.214], [6.329, 9.528, 12.604], [4.932, 5.23, 7.888], [3.539, 5.602, 5.666], [1.841, 9.579, 10.786], [2.995, 10.39, 15.394], [0.9, 5.006, 5.368], [4.946, 9.512, 10.197], [0.721, 9.262, 9.654], [7.712, 8.022, 10.132], [8.615, 7.575, 12.414], [4.967, 3.49, 5.973], [1.839, 7.519, 5.878], [9.868, 7.321, 14.567], [8.409, 1.913, 5.85], [7.998, 6.759, 7.725], [3.024, 1.074, 8.212], [6.57, 6.08, 22.062], [7.682, 4.33, 21.772], [5.147, 0.911, 19.446], [10.403, 0.828, 21.574], [3.714, 6.05, 19.425], [8.013, 2.581, 23.586], [10.226, 5.041, 15.822], [5.204, 2.578, 23.538], [10.402, 4.323, 21.57], [3.906, 0.827, 23.161], [6.336, 9.512, 19.96], [2.434, 0.827, 21.769], [7.684, 0.832, 21.772], [4.826, 7.817, 19.535], [1.318, 2.577, 22.051], [7.66, 6.027, 16.48], [1.32, 9.577, 22.054], [2.762, 9.578, 23.583], [2.761, 2.58, 23.577], [9.158, 4.328, 23.159], [1.32, 6.076, 22.052], [10.566, 4.213, 19.468], [4.073, 10.601, 17.868], [9.298, 1.288, 17.389], [6.571, 9.582, 22.06], [8.811, 10.738, 13.827], [10.225, 7.888, 19.497], [6.746, 0.823, 18.128], [5.154, 0.83, 21.578], [7.394, 9.296, 18.207], [2.49, 6.45, 17.606], [9.157, 0.83, 23.161], [8.015, 6.079, 23.588], [4.884, 4.321, 19.294], [10.456, 2.578, 23.53], [5.204, 6.079, 23.536], [2.432, 7.827, 21.77], [6.568, 2.581, 22.061], [1.113, 2.536, 19.907], [0.52, 7.365, 17.71], [3.907, 7.827, 23.162], [3.904, 4.327, 23.161], [10.375, 0.897, 19.28], [10.401, 7.826, 21.57], [5.204, 9.577, 23.533], [1.112, 9.491, 19.89], [2.761, 6.077, 23.582], [8.857, 4.644, 18.513], [9.161, 9.698, 19.278], [9.16, 7.828, 23.162], [8.014, 9.584, 23.587], [0.466, 9.638, 15.758], [7.754, 2.675, 18.266], [8.504, 7.286, 18.602], [5.153, 7.828, 21.577], [10.456, 6.076, 23.527], [5.153, 4.328, 21.578], [2.433, 4.329, 21.765], [10.456, 9.573, 23.53], [7.413, 3.176, 15.827], [8.507, 8.887, 16.504], [3.831, 9.768, 20.153], [4.027, 2.554, 18.772], [3.007, 1.344, 16.65], [9.139, 2.457, 19.66], [7.682, 7.831, 21.777], [9.516, 6.956, 16.422], [9.265, 10.544, 15.736], [6.43, 4.289, 18.025], [6.801, 0.382, 15.413], [1.384, 2.412, 16.072], [6.33, 6.081, 19.856], [1.469, 0.921, 12.714], [1.392, 4.631, 17.821], [1.728, 8.854, 13.373], [2.639, 9.835, 18.861], [6.362, 2.618, 19.93], [7.422, 5.808, 18.386], [4.224, 4.375, 15.683], [2.466, 7.492, 15.856], [0.751, 6.095, 19.963], [1.961, 8.984, 15.11], [1.138, 4.114, 16.094], [1.6, 11.054, 18.052], [3.03, 8.184, 18.404], [2.573, 4.708, 15.164], [5.961, 7.949, 17.933], [8.212, 5.332, 13.803], [7.077, 10.784, 13.575], [4.554, 2.579, 15.769], [7.288, 4.848, 15.205], [5.571, 4.945, 14.733], [4.104, 5.098, 17.257], [6.331, 1.859, 13.392], [6.193, 2.043, 15.136]]}, "run_times": ["melt and quench of 2 cells with the learned potential PET-MAD, 64 runs (167 atoms): 1,915 to 5,042 s each on 4 vCPUs (AMD EPYC, Intel Xeon).", "r²SCAN relaxation, 128 runs (167 atoms): 102 to 1,306 s each on 16 vCPUs (AMD EPYC, Intel Xeon).", "HSE06 single point, 4 runs (167 atoms): 376 to 426 s each on 16 vCPUs (AMD EPYC)."]}